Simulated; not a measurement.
{"material": "amorphous Hf₈₁Si₁₀Zr₉ oxide", "family": "amorphous high-κ oxides", "design": {"base": "Hf", "second": "Si", "second_percent": 10, "third": "Zr", "third_percent": 9, "fourth": null, "fourth_percent": 0, "nitrogen": 0}, "nominal_atomic_percent": {"Hf": 27.0, "O": 66.67, "Si": 3.33, "Zr": 3.0}, "method": "The learned potential PET-MAD-S 1.6 cooled 6 melts of about 100 atoms (starting temperature 4200 to 4500 K) at 92 to 98 K/ps, with its pressure corrected to DFT's, to 45% of their starting temperature, and then to 300 K in a few ps. r²SCAN+rVV10 then relaxed each glass's atoms and volume at 0 K. Springs kept the hot anions from pairing. So fast a quench leaves more disorder than a real glass has, and the composition may really crystallise or unmix. VASP then calculated the cells in r²SCAN+rVV10 at one k-point, without spin. A cell counts as relaxed if no force is over 0.15 eV/Å. A learned potential proposes how the ions follow a strain or a field, and directions in which it slides are pinned. That can leave one cell's modulus a fifth too high. The moduli are Voigt's averages, an upper bound. Neighbours are counted within 1.32 times the cation's usual distance to its three nearest anions, and their means are over the cations. The mean bond length averages each kind of bond's median. The formation energy is from the elements' crystals and molecules, whose runs had their own cutoff and k-meshes, with no correction. The electrons' responses are plain r²SCAN's. The spectrum is of independent electrons on a finer mesh, with the empty bands raised by HSE06's shift. Tauc's line is fitted where α is 30,000 to 200,000 per cm, and no gap is given where it ends well below the cells' lowest transitions. The index is at 633 nm, from ε∞ in a finite field, with that spectrum's dispersion.", "check_against_measurements": {"summary": "Against measurements on dense films and bulk glasses of oxides and oxynitrides, this method's mean error, and its root-mean-square error in a change, were: density 1% low and 5% (45 cases); Young's modulus 18% low and 21% (29 cases); index 1% high and 3% (34 cases); dielectric constant κ 3% low and 37% (76 cases); Tauc gap 13% low and 23% (31 cases, and 1 with no value). Over amorphous materials of all sorts, they were 1% high and 2% for 50 bond lengths, and 1% high and 13% for 53 coordination numbers. No formation energy or thermal conductivity was compared.", "properties": {"density": {"bar": "met", "least_change_taken_as_resolved": "12%"}, "Young's modulus": {"bar": "missed, with an error in a change of 21% (23% among films), against a bar of 11% and 64% for predicting no change", "least_change_taken_as_resolved": "26%"}, "refractive index": {"bar": "missed, with an error in a change of 4.1% among films, against a bar of 3.5% and 19% for predicting no change", "least_change_taken_as_resolved": "7%"}, "dielectric constant κ": {"bar": "missed, with an error in a change of 37% (45% among films), against a bar of 15% and 90% for predicting no change", "least_change_taken_as_resolved": "57%"}, "Tauc gap": {"bar": "missed, with an error in a change of 23%, against a bar of 9% and 39% for predicting no change", "least_change_taken_as_resolved": "26%"}, "mean bond length": {"bar": "missed, with an error in a change of 2.7% among films, against a bar of 2% and 22% for predicting no change", "least_change_taken_as_resolved": "4%"}, "mean coordination number": {"bar": "missed, with an error in a change of 13% (15% among films), against a bar of 10% and 69% for predicting no change", "least_change_taken_as_resolved": "17%"}}}, "density_g_per_cm3": {"mean": 8.509, "standard_error": 0.082, "cells": 6}, "youngs_modulus_gpa": {"mean": 148.925, "standard_error": 5.542, "cells": 5}, "refractive_index": {"mean": 2.062, "standard_error": 0.011, "cells": 4}, "static_dielectric_constant": {"mean": 17.888, "standard_error": 0.968, "cells": 4}, "tauc_gap_ev": {"mean": 5.453, "standard_error": 0.067, "cells": 4}, "mean_coordination": {"mean": 6.22, "standard_error": 0.054, "cells": 6}, "mean_bond_length_angstrom": {"mean": 2.082, "standard_error": 0.006, "cells": 6}, "formation_energy_ev_per_atom": {"mean": -3.644, "standard_error": 0.008, "cells": 6}, "reuss_lower_bound_on_youngs_modulus_gpa": 138.874, "neighbours": {"Hf": {"O": {"number": 6.451, "median_distance_angstrom": 2.111}}, "O": {"Hf": {"number": 2.612, "median_distance_angstrom": 2.111}, "Si": {"number": 0.208, "median_distance_angstrom": 1.635}, "Zr": {"number": 0.29, "median_distance_angstrom": 2.138}}, "Si": {"O": {"number": 4.15, "median_distance_angstrom": 1.635}}, "Zr": {"O": {"number": 6.444, "median_distance_angstrom": 2.138}}}, "spectrum": {"note": "Near and below the gap it includes the defect states that so fast a quench leaves.", "photon_energy_ev": [4.5, 5.0, 5.5, 6.0, 6.5, 7.0, 7.5, 8.0, 8.5], "epsilon_2": [0.0, 0.002, 0.057, 0.381, 1.276, 2.565, 3.947, 4.923, 5.283]}, "notes_on_the_results": {"remarks": ["Cell 5 gave no elastic constants. They came out unstable, which this method's noise can cause.", "HSE06's highest filled and lowest empty levels at Γ, which may be a defect's, lie 5.37, 5.17, 5.14, 5.06 eV apart in the cells. It puts the six levels on each side of the gap 1.13 eV further apart, on average, than r²SCAN does.", "Tauc's line is fitted to the cells' mean r²SCAN spectrum of independent electrons, raised by that much, where α is 30,000 to 200,000 cm⁻¹. α first reaches 10,000 cm⁻¹ at 5.60 eV and 100,000 cm⁻¹ at 6.30 eV.", "The cells' own indices are 2.062, 2.030, 2.075, 2.082, and those cells' mean density is 8.557 g/cm³."]}, "run_times": ["melt and quench on the learned potential PET-MAD-S 1.6 (with VASP's single points, to correct its pressure), 6 runs (99 to 102 atoms): 3,829 to 8,338 s each on 4 vCPUs (AMD EPYC, Intel Xeon).", "r²SCAN+rVV10 relaxation in VASP, 6 runs (99 to 102 atoms): 359 to 936 s each on 16 vCPUs (AMD EPYC, Intel Xeon).", "r²SCAN response to a field in VASP, 4 runs (99 to 102 atoms): 1,202 to 1,828 s each on 16 vCPUs (AMD EPYC).", "r²SCAN+rVV10 force constants in VASP, 4 runs (99 to 102 atoms): 517 to 1,114 s each on 16 vCPUs (AMD EPYC, Intel Xeon).", "r²SCAN+rVV10 elastic constants in VASP, 5 runs (99 to 102 atoms): 779 to 1,365 s each on 16 vCPUs (AMD EPYC, Intel Xeon).", "HSE06 levels in VASP, 4 runs (99 to 102 atoms): 232 to 307 s each on 16 vCPUs (AMD EPYC, Intel Xeon).", "r²SCAN optical spectrum in VASP, 4 runs (99 to 102 atoms): 457 to 744 s each on 16 vCPUs (Intel Xeon).", "r²SCAN+rVV10 elastic constants in VASP, with no result: 1,584 s on 16 vCPUs (AMD EPYC)."]}